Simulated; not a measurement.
{"formula": "LaAuBi2", "space_group": "I4/mmm", "property": "optical response and colour of a metal", "method": {"name": "r²SCAN+rVV10", "program": "dft", "known_error": "In our tests on 21 metals, its reflectance near 633 nm missed the measured one by 4 percentage points in the median, but by 19 to 28 in copper, TiN and AuAl₂, and in an earlier test by 38 in VN."}, "notes": ["The spectrum is that of independent particles, without local fields or spin–orbit coupling. The free electrons' damping isn't calculated, but taken as 0.1 eV. The transitions between bands are smeared by 0.1 eV, and their lifetimes, which would smooth peaks and dips, are left out.", "A reflectance is a flat surface's at normal incidence, and the colour is that of its mirror reflection in daylight. They and ε are means over polarisations. The film is free-standing and has that mean ε, and the sunlight is AM1.5G. The sphere is far smaller than the wavelength, and a value for a range is a mean over photon energy.", "r²SCAN+rVV10 puts the filled d bands of Au too high, so any transitions from them begin too low, in a true metal by some tenths of an eV. r²SCAN+rVV10 misplaces the f levels of La, so the transitions from or to them are unreliable.", "The lowest plasmon is taken as the first energy at which ε₁ rises through zero with an ε₂ under 2, or under 5 if that zero is sharp. The strongest peak of energy loss can lie far higher. Over 8 eV ε₁ often grazes zero, so the plasmon can be many eV wide, and another zero could have counted. Its energy hasn't been tested against measurement."], "caution": "The crystal's structure or ground state is in some doubt; see the notes after the results.", "structure": {"cell": {"a": 4.662, "c": 20.361}, "sites": [["La", "4e", 0, 0, 0.1302], ["Au", "4d", 0, 0.5, 0.25], ["Bi", "4c", 0, 0.5, 0], ["Bi", "4e", 0, 0, 0.3393]], "relaxed_in": "r²SCAN+rVV10", "starting_structure": "a calculated one from the Alexandria database"}, "values": {"unscreened_plasma_energy_of_free_electrons_eV": 4.21, "least_unscreened_plasma_energy_over_polarisations_eV": 2.07, "polarisation_of_plasmon_and_onset": "across c", "lowest_plasmon_eV": 12.81, "interband_onset_eV": null, "reflectance_percent": {"450 nm": 60, "550 nm": 61, "633 nm": 61, "650 nm": 60}, "permittivity_at_633_nm": {"ε1": 1.1, "ε2": 29}, "interband_ε2": {"0.5 eV": 50, "0.75 eV": 35, "1 eV": 21, "1.25 eV": 24, "1.5 eV": 26, "2 eV": 28, "3 eV": 14, "5 eV": 6.5}, "colour_CIELAB": {"L*": 82, "a*": -1, "b*": 1, "C*": 1}, "sunlight_absorbed_by_an_opaque_piece_percent": 40, "daylight_through_a_10_nm_film_percent": 17, "width_of_hyperbolic_range_eV": 0.0, "absorption_of_a_small_sphere_in_water_um2_per_um3": {"400 to 700 nm": 13, "700 to 1350 nm": 4.1}, "mean_interband_ε2_from_800_to_2500_nm": 29}, "ground_state": {"method": "r²SCAN+rVV10", "program": "dft", "energy_above_hull_meV_per_atom": 66, "magnetic_order": "none"}, "notes_on_the_results": {"notes": ["The free electrons' plasma energy is 4.21 eV (4.9 across c and 2.1 along c). The plasmon is given for light polarised across c, where the crystal conducts best. That polarisation's ε₁ first rises through zero at 1.20 eV, but with an ε₂ of 28 that is too damped to count as a plasmon. The lowest zero that is sharp, or has little loss, is the plasmon at 12.81 eV.", "Up to 8 eV, the mean ε₂ of the transitions between bands has a local peak of 29 at 1.9 eV. For light polarised across c, the ε₂ of the transitions between bands is already over 1 at 0.3 eV, the lowest energy that is looked at, so no onset is given. A clear window, in which it stays under 1 just above the plasmon, is looked for only where the plasmon lies under 5 eV.", "At 633 nm, by axis, ε is −6.3 + 28i across c and 16 + 31i along c. Depending on the polarisation, it reflects 63% across c and 56% along c, a contrast of 7 points.", "The absorption of a small sphere of it in water has no strong, clear peak between 0.5 and 5 eV, but rises to 78 μm² per μm³ by 5 eV. The sphere's plasmon needs ε₁ near −3.5 and a small ε₂.", "From 1.37 eV to 2.81 eV, ε₁ is negative for one polarisation and positive for another, and that is the widest of several such stretches. But to count as hyperbolic it has to be larger in size than ε₂ in both, and no such range is 0.05 eV wide. Within that stretch it comes nearest at 2.16 eV, where ε is −7.5 + 24i across c and 9.0 + 30i along c.", "The remaining notes are on the crystal's structure and ground state.", "Another structure of this formula, one from the Materials Project in space group P4/nmm, lies 12 meV per atom below the crystal."]}, "run_times": {"this_property": ["r²SCAN+rVV10 single point with independent-particle optics (8 atoms, 392 k-points, 196-point k-mesh for the optics, 146 bands, k·p interpolation between the k-points): 81 s on 4 vCPUs (AMD EPYC)."]}}